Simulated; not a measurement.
{"formula": "Ba2Ti2O5", "space_group": "Imma", "property": "electric field gradients and quadrupole couplings", "method": {"name": "r²SCAN+U (U = 1.4 eV on Ti)", "program": "dft", "known_error": "In our tests on 74 crystals, none a known magnet or with a U, 83 quadrupole couplings lay typically 10% from the measured ones, but small ones can be far off, and in four salts with nearly degenerate d orbitals Fe's Mössbauer splittings were mostly 1.6 to 3 times too large."}, "notes": ["The gradients are for atoms at rest. Vzz is the tensor's principal value of largest size. A coupling is the size of eQVzz/h, for the isotope's tabulated quadrupole moment Q (Stone, IAEA, INDC(NDS)-0833, 2021). A site's number counts its element's sites in the structure's order.", "The gradients are those of the magnetic state, whose order, uneven filling of the orbitals or slight distortion can give a site a gradient or an asymmetry that the structure's symmetry forbids. Where it makes a site's atoms differ, the largest is given. An NQR line leaves out the hyperfine field of that order, which would split it.", "The remaining notes are on the crystal's structure and ground state.", "r²SCAN+U can choose the wrong magnetic order, or give one to a crystal that really has none.", "A U can give moments to a compound with one d electron that really has none, as it does the metal SrVO₃, and VO₂, whose ions really pair."], "caution": "Some of these results are doubtful; see the notes after them.", "structure": {"cell": {"a": 5.77, "b": 16.023, "c": 5.843}, "sites": [["Ba", "8h", 0, 0.1164, 0.5033], ["Ti", "4a", 0, 0, 0], ["Ti", "4e", 0, 0.25, 0.0403], ["O", "4c", 0.25, 0.25, 0.25], ["O", "8g", 0.25, 0.0046, 0.25], ["O", "8h", 0, 0.1335, 0.9713]], "relaxed_in": "r²SCAN+U (U = 1.4 eV on Ti)", "starting_structure": "a calculated one from the Open Quantum Materials Database"}, "values": {"sites": {"Ba": {"Vzz_1e21_V_per_m2": 5.26, "asymmetry": 0.14, "isotope": "137Ba", "quadrupole_coupling_size_MHz": 30.0, "highest_NQR_line_MHz": 15.1}, "Ti1": {"Vzz_1e21_V_per_m2": -5.25, "asymmetry": 0.9, "Vzz_axis": "along a", "isotope": "49Ti", "quadrupole_coupling_size_MHz": 31.3, "highest_NQR_line_MHz": 6.13}, "Ti2": {"Vzz_1e21_V_per_m2": -7.01, "asymmetry": 0.2, "Vzz_axis": "along b", "isotope": "49Ti", "quadrupole_coupling_size_MHz": 41.9, "highest_NQR_line_MHz": 8.93}, "O1": {"Vzz_1e21_V_per_m2": -2.71, "asymmetry": 0.55, "isotope": "17O", "quadrupole_coupling_size_MHz": 1.68, "highest_NQR_line_MHz": 0.478}, "O2": {"Vzz_1e21_V_per_m2": 2.19, "asymmetry": 0.32, "isotope": "17O", "quadrupole_coupling_size_MHz": 1.36, "highest_NQR_line_MHz": 0.399}, "O3": {"Vzz_1e21_V_per_m2": -1.86, "asymmetry": 1.0, "isotope": "17O", "quadrupole_coupling_size_MHz": 1.15, "highest_NQR_line_MHz": 0.305}}}, "ground_state": {"method": "r²SCAN+U", "program": "dft", "energy_above_hull_meV_per_atom": 48, "magnetic_order": "ferromagnetic"}, "notes_on_the_results": {"notes": ["At Ba, O1, O2 and O3, a coarser mesh of k-points may change the gradient by up to a quarter, or by 0.04 × 10²¹ V/m² where it is small.", "Where the asymmetry is near 1, Vzz's sign and axis say little.", "The remaining notes are on the crystal's structure and ground state.", "The lowest calculated mixture of competing phases rests on the fitted energy of Ti, with which that metal's compounds are usually off by 0.1 eV for each of its atoms, and seldom by over 0.3. Alloys and other metal-rich compounds of Ti are left out in r²SCAN+U, and one of them might lower the mixture.", "The electrons with a U may settle in several states, and this is the lowest that a search found in this cell.", "The crystal comes out as a metal with its U, which suits insulators: a U favours moments, and an order of charges or orbitals that would open a gap can be missed."]}, "run_times": {"this_property": ["r²SCAN+U single point with electric field gradients, 2 runs (18 atoms, spin-polarised): 51 s (768 k-points) and 62 s (432 k-points) on 16 vCPUs."]}}